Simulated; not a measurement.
{"formula": "CsAgSe", "space_group": "Cmcm", "property": "Bader charges", "method": {"name": "r²SCAN+rVV10, with Bader's analysis of the density", "program": "our DFT code", "known_error": "In our tests on over 100 crystals, our DFT code's and VASP's mean charges of an element differed by 0.01 e in the median, and by about 0.3 e at most, in perchlorates, where our DFT code's match a calculation with all the electrons."}, "notes": ["A Bader charge is not an oxidation state: in a salt it's usually smaller, and in an alloy it also counts how the atoms share the space.", "Our own script averages the atoms' charges, and gives any maximum of the density on a bond between two like atoms of a non-metal or metalloid to those atoms.", "The remaining notes are on the crystal's structure and ground state.", "r²SCAN+rVV10 puts Cu's and Ag's filled d levels too high, so such a compound's gap is typically 0.6 to 1.1 eV too narrow, and can close."], "values": {"mean_charges_e": {"Cs": 0.79, "Ag": 0.1, "Se": -0.89}, "mean_basin_volumes_Å3": {"Cs": 41.7, "Ag": 27.7, "Se": 43.5}}, "structure": {"cell": {"a": 5.178, "b": 16.104, "c": 5.543}, "sites": [["Cs", "4c", 0, 0.3492, 0.25], ["Ag", "4a", 0, 0, 0], ["Se", "4c", 0, 0.128, 0.25]], "relaxed_in": "r²SCAN+rVV10", "starting_structure": "a calculated one from the Open Quantum Materials Database"}, "ground_state": {"method": "r²SCAN+rVV10", "program": "our DFT code", "energy_above_hull_meV_per_atom": 7, "magnetic_order": "none"}, "notes_on_the_results": {"notes": ["The basins leave out 2% of the cell, where the density is under 0.001 electrons per bohr³."]}, "run_times": {"this_property": ["Our DFT code, r²SCAN+rVV10 single point with Bader charges (6 atoms, 200 k-points): 27 s on 4 vCPUs (Intel Xeon)."]}}